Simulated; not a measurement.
{"formula": "TlCuHgSe2", "space_group": "P2/c", "property": "Bader charges", "method": {"name": "r²SCAN+rVV10, with Bader's analysis of the density", "program": "our DFT code", "known_error": "In our tests on over 100 crystals, our DFT code's and VASP's mean charges of an element differed by 0.01 e in the median, and by about 0.3 e at most, in perchlorates, where our DFT code's match a calculation with all the electrons."}, "notes": ["A Bader charge is not an oxidation state: in a salt it's usually smaller, and in an alloy it also counts how the atoms share the space.", "Our own script averages the atoms' charges, and gives any maximum of the density on a bond between two like atoms of a non-metal or metalloid to those atoms.", "The values leave out spin–orbit coupling.", "The remaining notes are on the crystal's structure and ground state.", "r²SCAN+rVV10 puts Cu's and Ag's filled d levels too high, so such a compound's gap is typically 0.6 to 1.1 eV too narrow, and can close."], "structure": {"cell": {"a": 7.046, "b": 5.136, "c": 7.492, "beta": 104.37}, "sites": [["Tl", "2e", 0, 0.3203, 0.25], ["Cu", "2b", 0.5, 0.5, 0], ["Hg", "2f", 0.5, 0.9174, 0.25], ["Se", "4g", 0.255, 0.2079, 0.9639]], "relaxed_in": "r²SCAN+rVV10", "starting_structure": "a calculated one from the Alexandria database"}, "values": {"mean_charges_e": {"Tl": 0.58, "Cu": 0.32, "Hg": 0.34, "Se": -0.62}, "mean_basin_volumes_Å3": {"Tl": 30.3, "Cu": 17.4, "Hg": 24.2, "Se": 29.7}}, "ground_state": {"method": "r²SCAN+rVV10", "program": "our DFT code", "energy_above_hull_meV_per_atom": 86, "magnetic_order": "none"}, "run_times": {"this_property": ["Our DFT code, r²SCAN+rVV10 single point with Bader charges (10 atoms, 336 k-points): 19 s on 16 vCPUs (Intel Xeon)."]}}